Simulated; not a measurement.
{"formula": "Zr2Te4O11Br2", "space_group": "P-1", "property": "band gap", "method": {"name": "HSE06, without phonons or spin–orbit coupling, but for the values that name the coupling", "program": "dft", "known_error": "In our tests on 150 semiconductors to which it gave 1 to 4 eV, HSE06 missed the measured gap by 0.3 eV on average, and was up to about 1 eV too narrow in ionic ones."}, "notes": ["HSE06's band edges were sought on its k-mesh, at points where the ground state's bands lie at or near their edges, and where its own levels pointed to a narrower gap. So a place that symmetry doesn't fix is usually taken from those bands, and is only rough.", "The change that spin–orbit coupling makes to the gap is from HSE06 made self-consistent with it.", "In our tests on 16 gaps under 4 eV, HSE06 with the coupling was 0.2 eV narrower than measured on average, and it can be 1 eV narrower in an ionic crystal.", "Coordinates of k are in the reciprocal axes of the conventional cell."], "values": {"band_gap_eV": 3.65, "gap_type": "indirect", "valence_top_at": "zone-boundary point k = (0.5, 0, −0.5)", "conduction_bottom_at": "near k = (0.13, −0.1, 0.37)", "least_direct_gap_eV": 3.77, "least_direct_gap_at": "zone-boundary point k = (0.5, 0, −0.5)", "band_gap_with_spin_orbit_eV": 3.57, "least_direct_gap_with_spin_orbit_eV": 3.69}, "structure": {"cell": {"a": 7.818, "b": 9.487, "c": 10.542, "alpha": 112.05, "beta": 106.34, "gamma": 99.6}, "sites": [["Zr", "2i", 0.1138, 0.3891, 0.3799], ["Zr", "2i", 0.3746, 0.111, 0.1085], ["Te", "2i", 0.0211, 0.2692, 0.0084], ["Te", "2i", 0.2307, 0.0264, 0.7455], ["Te", "2i", 0.2464, 0.4998, 0.7812], ["Te", "2i", 0.4933, 0.7714, 0.4806], ["Br", "2i", 0.1035, 0.876, 0.3671], ["Br", "2i", 0.3691, 0.617, 0.1127], ["O", "2i", 0.0642, 0.606, 0.8254], ["O", "2i", 0.0757, 0.8264, 0.6831], ["O", "2i", 0.104, 0.4884, 0.5956], ["O", "2i", 0.167, 0.9139, 0.0497], ["O", "2i", 0.1838, 0.1387, 0.9227], ["O", "2i", 0.1859, 0.2606, 0.179], ["O", "2i", 0.2976, 0.591, 0.4209], ["O", "2i", 0.3183, 0.3258, 0.504], ["O", "2i", 0.4198, 0.012, 0.897], ["O", "2i", 0.4366, 0.6753, 0.8299], ["O", "2i", 0.4841, 0.1336, 0.3227]], "relaxed_in": "r²SCAN+rVV10", "starting_structure": "a measured one from the Crystallography Open Database"}, "ground_state": {"method": "r²SCAN+rVV10", "program": "dft", "energy_above_hull_meV_per_atom": 0, "band_gap_eV": 3.01, "band_gap_with_spin_orbit_eV": 2.94, "magnetic_order": "none"}, "run_times": {"this_property": ["HSE06 single point with band energies, 2 runs (38 atoms): 33 s (8 k-points, bands at 2 k-points) and 40 s (12 k-points, bands at 7 k-points) on 32 vCPUs (AMD EPYC).", "HSE06+SOC single point with band energies (38 atoms, 8 k-points, bands at 2 k-points): 3.2 min on 32 vCPUs (AMD EPYC).", "Together these used 2.4 vCPU-hours."]}}